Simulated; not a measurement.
{"formula": "Mo2SbS2", "space_group": "P2_1/m", "property": "vacancy", "of": {"defect": "Mo vacancy", "site": ["Mo", "2e", 0.3397, 0.25, 0.5209], "charge": 0}, "method": {"name": "r²SCAN supercell, relaxed in a fixed cell", "program": "dft", "known_error": "In 25 pure metals the vacancy's energy was 0.3 eV from the measured one on average and up to 1.1 eV off; no alloy or metallic compound was checked, and of magnetic compounds only two oxides, whose O vacancies were 0.3 and 0.9 eV too high."}, "notes": ["It is in a supercell of 60 atoms that repeats every 10.0 Å.", "In the compound the chemical potential of Mo is at most its element's, and wherever it is lower, the vacancy costs less by as much.", "An element's sites are numbered in the order in which the structure lists them.", "The values leave out spin–orbit coupling."], "values": {"formation_energy_with_its_atom_put_in_its_element_eV": 2.34, "the_same_with_no_atom_moved_eV": 2.6, "element_as": "bcc Mo (space group Im-3m)", "change_of_net_moment_muB": 0.0}, "structure": {"cell": {"a": 6.558, "b": 3.203, "c": 9.496, "beta": 105.7}, "sites": [["Mo", "2e", 0.1032, 0.25, 0.1128], ["Mo", "2e", 0.3397, 0.25, 0.5209], ["Sb", "2e", 0.0016, 0.25, 0.6611], ["S", "2e", 0.4723, 0.25, 0.3113], ["S", "2e", 0.7356, 0.25, 0.0056]], "relaxed_in": "r²SCAN", "starting_structure": "a measured one from the Crystallography Open Database"}, "ground_state": {"method": "r²SCAN", "program": "dft", "energy_above_hull_meV_per_atom": 0, "magnetic_order": "none"}, "notes_on_the_results": {"notes": ["Of the sites that DFT relaxed, the cheapest is Mo2.", "Relaxing moves the nearest atoms: 3 S by 0.05 Å inwards on average; 2 Mo by 0.02 Å inwards.", "A learned potential (PET-OMat) gave DFT its first guesses, and found no other low minimum by pushing the atoms around this vacancy. Also relaxed: Mo1, 0.04 eV higher (its largest move is S's 0.20 Å)."]}, "run_times": {"this_property": ["The learned potential PET-OMat, relaxations of a supercell with a vacancy (59 atoms, 2 defect positions): 58 s on 16 vCPUs (AMD EPYC).", "r²SCAN relaxation in a fixed cell, 3 runs (16 k-points): from 42 s (60 atoms, 5 steps) to 53 s (59 atoms, 7 steps) on 16 vCPUs (AMD EPYC), summing to 2.4 min.", "r²SCAN single point, 9 runs: from 24 s (59 atoms, 16 k-points) to 2.7 min (59 atoms, 150 k-points) on 16 vCPUs, summing to 11 min.", "r²SCAN single point (10 atoms, 96 k-points): 11 s on 4 vCPUs (AMD EPYC).", "Together these used 3.8 vCPU-hours.", "Its runs, timed or not, include those on the perfect crystal, but not any shared ones behind its element's energy."]}}